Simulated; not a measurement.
{"formula": "V2F7", "space_group": "C2/c", "property": "magnetic ground state among collinear orders", "method": {"name": "r²SCAN+U (U = 1 eV on V)", "program": "dft", "known_error": "On oxides and halides with a U in our tests, it told rightly whether a magnet has a net moment or is an antiferromagnet in 158 of 184, missed measured ordered moments by 0.3 μB on average, and gave an order to 10 of 11 that really have none. Its competing phases and elements may have used one too. Put on one zero, their energies agreed within 0.13 meV per atom in nine of ten, but about one magnetic run in fifty ended in another state."}, "notes": ["The moments are spins alone, and a site's is that within a sphere whose radius is about 0.4 of its atom's shortest bond.", "A label such as V2 counts that element's sites, in the structure's order.", "In our tests on five chlorides and bromides, the gap in r²SCAN with a U was up to 1.5 eV too narrow. We have tested no fluoride, whose gap may be several eV too narrow.", "With a U, an order of the d orbitals can distort a crystal far more than it really does."], "caution": "Some of these results are doubtful; see the notes after them.", "structure": {"cell": {"a": 12.975, "b": 6.544, "c": 7.307, "beta": 123.98}, "sites": [["V", "4a", 0, 0, 0], ["V", "4c", 0.25, 0.25, 0], ["F", "4e", 0, 0.0992, 0.25], ["F", "8f", 0.1229, 0.2018, 0.0545], ["F", "8f", 0.1312, 0.1923, 0.6933], ["F", "8f", 0.2098, 0.4932, 0.4532]], "relaxed_in": "r²SCAN+U (U = 1 eV on V)", "starting_structure": "a calculated one from the Materials Project"}, "values": {"magnetic_order": "antiferromagnetic", "kind_of_order_is_decided_in_this_method": true, "net_moment_μB_per_formula_unit": 0.0, "site_moments_μB": {"V2": [0.77, -0.77], "V1": [1.52, -1.52], "F4": [0.04, -0.04]}, "list_of_orders": [{"order": "the ground state's order (spins opposed in half of the V1–V2 pairs at 3.64 Å and all of the V1–V1 pairs at 3.65 Å)", "energy_meV_per_magnetic_atom": -1.2}, {"order": "spins opposed in 1/4 of the V1–V2 pairs at 3.64 Å and half of the V1–V1 pairs at 3.65 Å", "energy_meV_per_magnetic_atom": -0.3}, {"order": "parallel spins", "energy_meV_per_magnetic_atom": 0}]}, "ground_state": {"method": "r²SCAN+U", "program": "dft", "energy_above_hull_meV_per_atom": 7}, "notes_on_the_results": {"notes": ["By their coarse meshes of k-points, the list's energies can be several meV off.", "The crystal's relaxation began in space group Imma with 18 atoms in the primitive cell, and didn't keep that symmetry.", "Spins are opposed in half of the V1–V2 pairs at 3.64 Å and in all of the V1–V1 pairs at 3.65 Å. The spins form alternating (001) layers, 3.0 Å apart. The pairs that F bridges at over 140° are V–F–V at 3.64 Å (141°), 3/5 opposed.", "This is the lowest state found from 16 collinear starts. The list's distances and energies, per V, are from rougher runs with fewer k-points, on the structure relaxed from parallel spins. With the two compared states relaxed and with the full k-points, this state lies 2.3 meV per V below parallel spins. The list leaves out further states, from +1.1 up.", "The electrons with a U may settle in several states, and this is the lowest that a search found in this cell. The orbitals with a U have less symmetry than the starting structure, and the atoms were free to follow. A run that starts from free atoms' orbitals, with high parallel spins, ends instead in another insulating state. That lies 32 meV per atom above the lowest state that a search of the orbitals finds, with both on a starting guess that a learned potential had relaxed and DFT hadn't."]}}